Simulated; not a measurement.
{"title": "A matched pair for the selective deposition of Mo: MoOCl₄, with AcOH as the inhibitor, on TiN(100) and on Al₂O₃", "precursor": "MoOCl₄ [tetrachlorooxomolybdenum]", "inhibitor": "AcOH [acetic acid]", "co-reactant": "H₂ [hydrogen]", "series": ["Selective deposition: each precursor, after AcOH [acetic acid], on two surfaces. The first is bare TiN(100), and the second is amorphous Al₂O₃ with 7.2 OH per nm²", "Selective deposition: MoOCl₄ [tetrachlorooxomolybdenum], after each inhibitor, on two surfaces. The first is bare TiN(100), and the second is amorphous Al₂O₃ with 7.2 OH per nm²"], "method": "Plane-wave PAW DFT, on periodic slabs. Learned potentials quenched any glass and proposed the poses and paths, and r²SCAN+rVV10 refined the lowest, so it gives the structures, bond lengths and charges. The other functionals' energies are single points on those structures, with hybrids only where the slab has a gap. A lower pose or path may exist, and only a few sorts of first reaction were searched. On a layer those were up to three sorts at what is left of the surface, and one attack on the inhibitor.", "known_errors": "Such calculations failed our test of whether they predict a measured selectivity. A kinetic rule, which we fixed beforehand, turned their energies into a call of growth on one surface, on the other, or with no selectivity. It was right for 22 of 50 published cases (44%), where always saying “no selectivity” is right for 25. Of the 25 selective cases it got 6 and had 3 backwards, and it called 9 of the other 25 selective. Where all the functionals agreed it was right for 19 of 38. On 24 further cases it got 11, as does that same guess. This tests the slabs, the energies and that rule together, and says nothing of any one energy's accuracy. The simpler comparisons of rates that are given here weren't tested themselves, and neither they nor the methods' agreement should be read as a forecast of whether or where a film grows. Each surface is one small, ideal patch, which is taken to stay as it is. A rate is that of the most reactive site that was found, however scarce, so a face with few such sites can seem as reactive as one with many. Steps, grain boundaries, dirt, later reactions, the precursor's decomposition in the gas and the growth of nuclei are left out, so a ratio of first steps' rates isn't a film's selectivity. This method's transition states missed our check against measurements: r²SCAN+rVV10 put 18 of 19, mostly of small molecules on silicon and metals, lower against the gas than experiments do, and was off by 0.38 eV on average (76% of their mean size, or 3.7 decades in a rate at 250 °C), and rev-vdW-DF2 by 0.30 eV (59%). A second check judged r²SCAN+rVV10's mean errors by pass marks that we fixed beforehand. Its measurements are mostly of small molecules, and its desorptions mostly of weakly bound ones, near 200 K. The 55 free-energy barriers to desorption from metals were 22% off, mostly too high, which passes, but is no better than guessing one value for all (rev-vdW-DF2 was 30% off, mostly too low, and misses). Without Au and Ag r²SCAN+rVV10's error is 32%, which would miss. The 31 on bare oxides and graphite were 18% off, which passes (rev-vdW-DF2 was 29% off, and misses). The 20 prefactors of desorption were 1.5 decades off, mostly too high, which only just passes, but is no better than guessing one value for all. The 16 free-energy barriers to a first reaction on metals were 26% off, mostly too low, which misses (rev-vdW-DF2 was 26% off, mostly too low, and misses). The 14 free-energy barriers to a layer's decomposition on metals were 51% off, mostly too high, which misses, and is no better than guessing one value for all (rev-vdW-DF2 was 50% off, and misses). The worst was four times too high, in a perfect layer that left its fragments no free site, and 3 more layers gave no value. The 10 chances that a precursor reacts at a collision were 4.2 decades off, too high in 8, which misses, and is no better than guessing one value for all (rev-vdW-DF2 was 4.0 decades off, too high in 8, and misses). About half of those references are our estimates from the dose that saturates a face, whereas the calculation is for its best site. The 12 chances that H₂ or CH₄ reacts at a collision with a metal were 1.6 decades off, too high in 12, which passes (rev-vdW-DF2 was 1.0 decades off, too high in 10, and passes). The 43 full layers' densities were 27% off, which misses. On metals the outcome was right for 42 of 43 molecules that react on heating, and 18 of 27 that leave whole, which misses. Another 5 of its slowest cases hadn't ended. No rate was checked for a precursor of Mo, Ru or Hf, on a native oxide, or for any precursor on a layer. The Al₂O₃ slab isn't in its lowest form. The values here count from the slab as it was prepared, unless they say otherwise.", "definitions": "Energies are electronic ones, in eV, with no zero-point term. A binding energy, a top and a reaction energy count from the surface and the molecule apart, and are negative where they lie lower. A reaction's top is its highest saddle, or what stands in for one, and its products may lie higher still. Its barrier is that top above the whole molecule's bound state, as it's given. No barrier was searched between that state and the gas or a path's start, so the desorption barrier is taken as the binding's size. A reaction's values are those of the site where its path was followed, and its product may lie lower at another. A table of the fastest reaction's rates takes each method's own fastest at each temperature. But on a layer each reaction's way in from the gas was followed too, and gives the top where it's the harder step. A layer's loss counts from the intact layer, with any co-reactant apart. It's that of one of the better-held molecules, so a weaker one may go sooner, and the last ones later. A method that has no value for it is given r²SCAN+rVV10's in the fates. Those and the uptakes are a freshly dosed layer's, before any co-reactant. A star marks what is bound to the surface, and ·H a molecule or ligand that has taken up a hydrogen.", "rates": {"about": "Rates are by transition-state theory, from each named method's energies on r²SCAN+rVV10's structures, with a value for each temperature. The spread is the range of the methods' logarithms. rev-vdW-DF2 and optB88-vdW are close kin, so their agreement shows little. Gases are ideal, with their translation, rigid rotation, symmetry number and spin. Calculated vibrations are r²SCAN+rVV10's harmonic ones, of the whole molecule and of the surface's light atoms that it engages. A small imaginary one counts as real, and any under 50 cm⁻¹ is raised to that. Vibrations from the clean face are r²SCAN+rVV10's harmonic ones for the same sort of state without the inhibitor, so they leave out any entropy that crowding takes. Estimated vibrations come from a rule of ours, which turns a gas's rigid motions into soft vibrations and is fitted to calculated ones, so their prefactors are only typical ones. On 919 calculated states, most of them outside that fit, it misses the free energy's thermal part by 12% on average (about 13-fold in a rate at 280 °C), and by far more with bulky ligands, so it's shifted to match a like calculated state where there is one. Every site is taken to cover 0.2 nm², to match the calculated one, to ignore its neighbours and to trap each molecule that strikes it while it's empty. Desorption follows from that by detailed balance. “At once” marks a constant over kT/h, about 10¹³ s⁻¹, where this theory fails and no spread is given. A reaction's rate is how fast an unreacted site is converted for good, if that were its only reaction. A product can fall back until its by-product leaves, or until a further step uses it up, which is assumed to take a second. Only the time that a site spends unreacted is counted, so a rate can exceed that step's. A layer's group that leaves as a molecule counts as lost only once it's in the gas. An H atom that splits off an arriving molecule on a metal is assumed not to return. The rate includes the wait for a molecule, so it can't exceed the collisions, and methods that all reach that limit may still differ on the barrier. Tunnelling, other conformers and a weakly bound molecule's free gliding are left out, so the spread isn't the whole error. These are single steps on an ideal face, and not rates of growth.", "celsius": [250, 400, 550], "pressures_Pa": {"precursor": 10, "inhibitor": 100, "co-reactant": 100}}, "surfaces": {"TiN(100)": {"is": "bare TiN(100)", "work_function_eV": {"r²SCAN+rVV10": 2.79}}, "Al₂O₃": {"is": "amorphous Al₂O₃ with 7.2 OH per nm²", "note": "This is one patch of 1.1 nm² of one glass, whose sites differ from each other and from other patches'.", "slab's_band_edges_from_the_vacuum_eV": {"r²SCAN+rVV10": {"highest_filled": -6.72, "lowest_empty": -2.14}, "HSE06-D3(BJ)": {"highest_filled": -7.6, "lowest_empty": -1.92}}}}, "precursor_on_the_clean_surfaces": {"TiN(100)": {"cell": "1.16 nm², 104 atoms before the gas, 3×3 k-points and 540 eV", "doubts": ["Some of these results are doubtful; see the notes after them."], "whole_molecule": {"held_by": "1 bond between its O and the face's Ti, 3 bonds between its Cl and the face's Ti and 1 bond between its Mo and the face's N", "shortest_distances_Å": {"its O to the face's Ti": 1.75, "its Cl to the face's Ti": 2.41, "its Mo to the face's N": 2.2}, "its_most_stretched_bond": "Mo–O, by 22%", "bader_charge_of_the_bound_molecule_e": -1.71, "binding_energy_eV": {"r²SCAN+rVV10": -6.12, "rev-vdW-DF2": -5.04, "optB88-vdW": -5.32, "spread": "1.08 eV (18%)"}, "vibrations": "calculated", "desorption": {"log10_prefactor_per_second_at_400_C": 18.3, "log10_rate_constant_per_second": {"r²SCAN+rVV10": [-39.4, -26.5, -18.4], "rev-vdW-DF2": [-29.1, -18.5, -11.8], "optB88-vdW": [-31.7, -20.5, -13.5], "spread": [10.3, 8.0, 6.6]}}}, "fastest_reaction_by_r²SCAN+rVV10_at_400_C": {"equation": "MoOCl₄ → MoOCl₃* + Cl*", "doubts": ["Some of these results are doubtful; see the notes after them."], "sort": "scission of its Mo–Cl bond", "lengths_at_its_top_Å": {"Mo–Cl, parting": 3.35}, "bader_charge_of_the_gas's_atoms_at_its_end_e": -2.06, "barrier_eV": {"r²SCAN+rVV10": 0.66, "rev-vdW-DF2": 0.57, "optB88-vdW": 0.55, "spread": "0.11 eV (17%)"}, "top_eV": {"r²SCAN+rVV10": -5.46, "rev-vdW-DF2": -4.47, "optB88-vdW": -4.76, "spread": "0.99 eV (18%)"}, "reaction_energy_eV": {"r²SCAN+rVV10": -6.42, "rev-vdW-DF2": -5.38, "optB88-vdW": -5.67, "spread": "1.04 eV (16%)"}, "vibrations": "calculated", "log10_prefactor_per_second_at_400_C": 12.6, "notes_on_the_results": {"doubts": ["By r²SCAN+rVV10 at 400 °C its product mostly falls back, so its rate rests on the assumed further step, and would be higher if that is quicker."]}}, "log10_rate_of_the_fastest_reaction_per_site_per_second": {"r²SCAN+rVV10": [2.8, 2.1, 1.7], "rev-vdW-DF2": [3.1, 2.4, 2.0], "optB88-vdW": [3.2, 2.5, 2.1], "spread": [0.4, 0.4, 0.4]}, "notes_on_the_results": {"doubts": ["The bound molecule has a bond far longer than in the gas (Mo–O, by 22%), so it's only loosely called whole."]}}, "Al₂O₃": {"cell": "1.11 nm², 111 atoms before the gas, 1×1 k-points and 540 eV", "doubts": ["Some of these results are doubtful; see the notes after them."], "whole_molecule": {"held_by": "1 bond between its Mo and the face's O, 2 hydrogen bonds between its Cl and the face's H and 1 hydrogen bond between its O and the face's H", "shortest_distances_Å": {"its Mo to the face's O": 2.04, "its Cl to the face's H": 2.07, "its O to the face's H": 2.22}, "its_most_stretched_bond": "Mo–Cl, by 12%", "bader_charge_of_the_bound_molecule_e": -0.23, "binding_energy_eV": {"r²SCAN+rVV10": -1.62, "rev-vdW-DF2": -1.32, "optB88-vdW": -1.55, "HSE06-D3(BJ)": -1.74, "spread": "0.42 eV (26%)"}, "vibrations": "calculated", "desorption": {"log10_prefactor_per_second_at_400_C": 17.5, "log10_rate_constant_per_second": {"r²SCAN+rVV10": [3.6, 6.7, 8.7], "rev-vdW-DF2": [6.5, 9.0, 10.5], "optB88-vdW": [4.3, 7.2, 9.1], "HSE06-D3(BJ)": [2.4, 5.8, 7.9], "spread": [4.1, 3.2, 2.6]}}}, "fastest_reaction_by_r²SCAN+rVV10_at_400_C": {"equation": "O–H* + MoOCl₄ → O–MoOCl₃* + HCl", "sort": "exchange of its Cl with the face's O–H", "lengths_at_its_top_Å": {"O–H, parting": 1.22, "H–Cl, forming": 1.55, "Mo–O, forming": 1.88}, "barrier_eV": {"r²SCAN+rVV10": 0.35, "rev-vdW-DF2": 0.32, "optB88-vdW": 0.35, "HSE06-D3(BJ)": 0.36, "spread": "0.04 eV (11%)"}, "top_eV": {"r²SCAN+rVV10": -1.27, "rev-vdW-DF2": -0.99, "optB88-vdW": -1.2, "HSE06-D3(BJ)": -1.38, "spread": "0.39 eV (31%)"}, "reaction_energy_with_the_by_product_in_the_gas_eV": {"r²SCAN+rVV10": -1.16, "rev-vdW-DF2": -0.96, "optB88-vdW": -1.11, "HSE06-D3(BJ)": -1.36, "spread": "0.40 eV (34%)"}, "the_same_with_the_product_settled_to_a_lower_form_which_the_rates_do_not_use_eV": {"r²SCAN+rVV10": -1.3, "rev-vdW-DF2": -1.1, "optB88-vdW": -1.3, "HSE06-D3(BJ)": -1.56, "spread": "0.46 eV (35%)"}, "desorption_barrier_of_the_by_product_eV": {"r²SCAN+rVV10": 0.53, "rev-vdW-DF2": 0.45, "optB88-vdW": 0.54, "HSE06-D3(BJ)": 0.54, "spread": "0.09 eV (17%)"}, "vibrations": "calculated", "log10_prefactor_per_second_at_400_C": 13.2}, "log10_rate_of_the_fastest_reaction_per_site_per_second": {"r²SCAN+rVV10": [4.2, 4.1, 4.1], "rev-vdW-DF2": [4.2, 4.1, 4.0], "optB88-vdW": [4.2, 4.1, 4.1], "HSE06-D3(BJ)": [4.2, 4.1, 4.1], "spread": [0.0, 0.0, 0.1]}, "other_reactions": [{"equation": "MoOCl₄ → MoOCl₃* + Cl*", "doubts": ["Some of these results are doubtful; see the notes after them."], "r²SCAN+rVV10": {"top_eV": -0.3, "reaction_energy_eV": -1.38}, "notes_on_the_results": {"doubts": ["At 400 °C its product mostly falls back.", "Its saddle is very loose, or another motion's."]}}], "notes_on_the_results": {"doubts": ["One of the face's protons moved to, or well towards, another atom under the bound molecule. The binding includes that, and no barrier to it was searched for."]}}}, "inhibitor_on_the_clean_surfaces": {"TiN(100)": {"cell": "1.16 nm², 104 atoms before the gas, 3×3 k-points and 540 eV", "doubts": ["Some of these results are doubtful; see the notes after them."], "whole_molecule": {"held_by": "1 bond between its O and the face's Ti and 1 hydrogen bond between its H and the face's N", "shortest_distances_Å": {"its O to the face's Ti": 2.17, "its H to the face's N": 1.56}, "its_most_stretched_bond": "O–H, by 9%", "bader_charge_of_the_bound_molecule_e": -0.11, "binding_energy_eV": {"r²SCAN+rVV10": -1.21, "rev-vdW-DF2": -1.04, "optB88-vdW": -1.12, "spread": "0.17 eV (14%)"}, "vibrations": "calculated", "desorption": {"log10_prefactor_per_second_at_400_C": 16.9, "log10_rate_constant_per_second": {"r²SCAN+rVV10": [5.9, 8.4, 9.9], "rev-vdW-DF2": [7.5, 9.6, 10.9], "optB88-vdW": [6.8, 9.1, 10.5], "spread": [1.6, 1.2, 1.0]}}}, "fastest_reaction_by_r²SCAN+rVV10_at_400_C": {"equation": "AcOH → OAc* + H*, by O–H scission, with the H going to the face's N", "doubts": ["Some of these results are doubtful; see the notes after them."], "sort": "scission of its O–H bond at the face's N", "lengths_at_its_top_Å": {"O–H, parting": 1.17, "H–N, forming": 1.35}, "bader_charge_of_the_gas's_atoms_at_its_end_e": -0.4, "barrier_eV": {"r²SCAN+rVV10": 0.02, "rev-vdW-DF2": 0.03, "optB88-vdW": 0.04, "spread": "0.02 eV"}, "top_eV": {"r²SCAN+rVV10": -1.19, "rev-vdW-DF2": -1.01, "optB88-vdW": -1.08, "spread": "0.18 eV (15%)"}, "reaction_energy_eV": {"r²SCAN+rVV10": -1.87, "rev-vdW-DF2": -1.57, "optB88-vdW": -1.7, "spread": "0.30 eV (16%)"}, "vibrations": "calculated", "notes_on_the_results": {"doubts": ["By r²SCAN+rVV10 at 400 °C its H could return within a second, so its rate holds only if that H is carried off."]}}, "notes_on_the_results": {"doubts": ["The program warned of the electronic state or energy of the bound molecule (density in vacuum)."]}}, "Al₂O₃": {"cell": "1.11 nm², 111 atoms before the gas, 1×1 k-points and 540 eV", "doubts": ["Some of these results are doubtful; see the notes after them."], "whole_molecule": {"held_by": "1 bond between its O and the face's Al and 1 hydrogen bond between its H and the face's O", "shortest_distances_Å": {"its O to the face's Al": 1.88, "its H to the face's O": 1.4}, "its_most_stretched_bond": "O–H, by 12%", "bader_charge_of_the_bound_molecule_e": -0.08, "binding_energy_eV": {"r²SCAN+rVV10": -1.5, "rev-vdW-DF2": -1.32, "optB88-vdW": -1.42, "HSE06-D3(BJ)": -1.42, "ωB97M-V": -1.42, "spread": "0.18 eV (12%)"}, "vibrations": "calculated", "desorption": {"log10_prefactor_per_second_at_400_C": 18.1, "log10_rate_constant_per_second": {"r²SCAN+rVV10": [4.5, 7.6, 9.5], "rev-vdW-DF2": [6.2, 8.9, 10.5], "optB88-vdW": [5.3, 8.2, 10.0], "HSE06-D3(BJ)": [5.3, 8.2, 10.0], "ωB97M-V": [5.3, 8.2, 10.0], "spread": [1.7, 1.3, 1.0]}}}, "fastest_reaction_by_r²SCAN+rVV10_at_400_C": {"equation": "OH* + AcOH → OAc* + H₂O", "sort": "condensation of its O–H with the face's O–H group", "lengths_at_its_top_Å": {"O–H, parting": 1.03, "H–O, forming": 1.53, "Al–O, forming": 2.64}, "barrier_eV": {"r²SCAN+rVV10": 0.6, "rev-vdW-DF2": 0.53, "optB88-vdW": 0.53, "HSE06-D3(BJ)": 0.55, "ωB97M-V": 0.56, "spread": "0.07 eV (12%)"}, "top_eV": {"r²SCAN+rVV10": -0.9, "rev-vdW-DF2": -0.79, "optB88-vdW": -0.89, "HSE06-D3(BJ)": -0.87, "ωB97M-V": -0.85, "spread": "0.11 eV (12%)"}, "reaction_energy_with_the_by_product_in_the_gas_eV": {"r²SCAN+rVV10": -0.63, "rev-vdW-DF2": -0.54, "optB88-vdW": -0.62, "HSE06-D3(BJ)": -0.71, "ωB97M-V": -0.67, "spread": "0.17 eV (27%)"}, "the_same_with_the_product_settled_to_a_lower_form_which_the_rates_do_not_use_eV": {"r²SCAN+rVV10": -0.81, "rev-vdW-DF2": -0.67, "optB88-vdW": -0.75, "HSE06-D3(BJ)": -0.77, "ωB97M-V": -0.9, "spread": "0.23 eV (28%)"}, "desorption_barrier_of_the_by_product_eV": {"r²SCAN+rVV10": 0.39, "rev-vdW-DF2": 0.35, "optB88-vdW": 0.35, "HSE06-D3(BJ)": 0.23, "ωB97M-V": 0.24, "spread": "0.16 eV (41%)"}, "vibrations": "calculated and estimated", "log10_prefactor_per_second_at_400_C": 13.4}, "log10_rate_of_the_fastest_reaction_per_site_per_second": {"rev-vdW-DF2": [5.2, 4.6], "optB88-vdW": [5.0], "HSE06-D3(BJ)": [5.0], "ωB97M-V": [5.3, 4.9]}, "other_reactions": [{"equation": "AcOH → OAc* + H*, by O–H scission", "doubts": ["Some of these results are doubtful; see the notes after them."], "r²SCAN+rVV10": {"top_eV": -1.31, "reaction_energy_eV": -1.46}, "notes_on_the_results": {"doubts": ["At 400 °C its product mostly falls back.", "Its top is a saddle that a separate search of ours found, and wasn't converged again here.", "Its reaction energy is that of a lower form of the product, to which no way was calculated."]}}], "notes_on_the_results": {"doubts": ["One of the face's protons moved to, or well towards, another atom under the bound molecule. The binding includes that, and no barrier to it was searched for."]}}}, "inhibitor_layers": {"TiN(100)": {"form": "a layer of C₂H₃O₂ from AcOH, held by O–Ti bonds (AcOH → C₂H₃O₂* + ½ H₂)", "molecules_in_the_cell": 10, "molecules_per_nm2": 5.6, "height_Å": 4.5, "bonds_to_the_face": {"O–Ti": {"for_each_molecule": 2.0, "mean_Å": 2.05}}, "share_of_the_face_hidden_from_above": 0.87, "widest_opening_from_above_Å": 1.7, "widest_opening_with_one_missing_Å": 4.1, "energy_of_adding_the_first_eV": {"r²SCAN+rVV10": -2.52, "rev-vdW-DF2": -2.22, "optB88-vdW": -2.38, "spread": "0.30 eV (12%)"}, "loss_by_heat": {"equation": "C₂H₃O₂* → C₂H₃O* + O*", "doubts": ["An acid's layer on a metal may also decompose by C–H scission, which wasn't searched, and so may go far sooner than this.", "Some of these results are doubtful; see the notes after them."], "top_eV": {"r²SCAN+rVV10": 2.25, "rev-vdW-DF2": 2.33, "optB88-vdW": 2.22, "spread": "0.11 eV (5%)"}, "reaction_energy_eV": {"r²SCAN+rVV10": 1.97, "rev-vdW-DF2": 2.08, "optB88-vdW": 1.93, "spread": "0.15 eV (8%)"}, "vibrations": "calculated and estimated", "notes_on_the_results": {"doubts": ["By r²SCAN+rVV10 at 400 °C its product mostly falls back, so its rate of crossing is an upper limit on its decomposing by this path.", "In C₂H₃O₂* → C₂H₃O* + O* nothing was followed to the gas. Its products lie where the path ended, which may be far above their lowest places. So the molecule may decompose nearly as fast as it crosses that top."]}}, "loss_by_H₂": {"equation": "C₂H₃O₂* + H₂ → AcOH + H*", "doubts": ["Some of these results are doubtful; see the notes after them."], "top_eV": {"r²SCAN+rVV10": 1.11, "rev-vdW-DF2": 1.13, "optB88-vdW": 1.1, "spread": "0.03 eV (3%)"}, "note": "In r²SCAN+rVV10 its top is crossed far faster than this, and the rate is set by the escape of what leaves.", "reaction_energy_with_the_by_product_adsorbed_eV": {"r²SCAN+rVV10": 1.04, "rev-vdW-DF2": 1.06, "optB88-vdW": 1.09, "spread": "0.05 eV (5%)"}, "reaction_energy_with_the_by_product_in_the_gas_eV": {"r²SCAN+rVV10": 2.88, "rev-vdW-DF2": 2.73, "optB88-vdW": 2.93, "spread": "0.20 eV (7%)"}, "vibrations": "calculated", "log10_rate_per_molecule_per_second": {"r²SCAN+rVV10": [-19.5, -13.3, -9.4], "rev-vdW-DF2": [-18.1, -12.2, -8.5], "optB88-vdW": [-20.0, -13.7, -9.7], "spread": [1.9, 1.5, 1.2]}, "notes_on_the_results": {"doubts": ["Another proposed path, which might be lower, came to nothing in DFT.", "Its saddle is very loose, or another motion's."]}}}, "Al₂O₃": {"form": "a layer of C₂H₃O₂ from AcOH, held by O–Al bonds, in place of some of the face's OH (AcOH + OH* → C₂H₃O₂* + H₂O)", "height_Å": 2.7, "bonds_to_the_face": {"O–Al": {"for_each_molecule": 1.7, "mean_Å": 1.9}}, "hydrogen_bonds": {"the face's O–H to its O": {"for_each_molecule": 0.3, "mean_Å": 1.66}}, "share_of_the_face_hidden_from_above": 0.86, "widest_opening_from_above_Å": 1.9, "widest_opening_with_one_missing_Å": 3.0, "face's_protons_left_in_the_cell": {"O–H": 2}, "energy_of_adding_the_first_eV": {"r²SCAN+rVV10": -0.81, "rev-vdW-DF2": -0.65, "optB88-vdW": -0.74, "HSE06-D3(BJ)": -0.77, "ωB97M-V": -0.88, "spread": "0.23 eV (28%)"}, "loss_by_heat": {"equation": "C₂H₃O₂* + H* → AcOH", "doubts": ["Some of these results are doubtful; see the notes after them."], "top_eV": {"r²SCAN+rVV10": 1.75, "rev-vdW-DF2": 1.62, "optB88-vdW": 1.64, "HSE06-D3(BJ)": 1.77, "ωB97M-V": 1.78, "spread": "0.16 eV (9%)"}, "reaction_energy_with_the_by_product_in_the_gas_eV": {"r²SCAN+rVV10": 1.82, "rev-vdW-DF2": 1.57, "optB88-vdW": 1.78, "HSE06-D3(BJ)": 1.63, "ωB97M-V": 1.86, "spread": "0.29 eV (16%)"}, "vibrations": "calculated and estimated", "notes_on_the_results": {"doubts": ["Its top has no imaginary vibration among the atoms that were moved, so it's very flat, or needs more of the face to move.", "Bonds other than its own changed too, and the energies include that.", "The step C₂H₃O₂* + H* → AcOH uses up a cell's 2 remaining acidic H, so by itself it can take at most 2 of its 6 molecules, and only thins the layer.", "The layer is crowded, in that its weakest molecule gains 1.1 eV less than a lone one in r²SCAN+rVV10. Any one molecule's loss can relieve that, so a fast loss may only thin the layer."]}}, "loss_by_H₂": {"equation": "C₂H₃O₂* + H₂ → AcOH + H*", "doubts": ["Some of these results are doubtful; see the notes after them."], "top_eV": {"r²SCAN+rVV10": 1.25, "rev-vdW-DF2": 1.26, "optB88-vdW": 1.31, "HSE06-D3(BJ)": 1.26, "ωB97M-V": 1.43, "spread": "0.18 eV (14%)"}, "reaction_energy_with_the_by_product_in_the_gas_eV": {"r²SCAN+rVV10": 1.91, "rev-vdW-DF2": 1.73, "optB88-vdW": 1.91, "HSE06-D3(BJ)": 1.75, "ωB97M-V": 1.89, "spread": "0.18 eV (9%)"}, "vibrations": "calculated", "log10_rate_per_molecule_per_second": {"r²SCAN+rVV10": [-10.7, -6.9, -4.8], "rev-vdW-DF2": [-9.7, -6.7, -4.8], "optB88-vdW": [-10.7, -7.1], "HSE06-D3(BJ)": [-9.6, -6.7, -4.8], "ωB97M-V": [-11.1, -7.9, -5.9]}, "notes_on_the_results": {"doubts": ["The layer is crowded, in that its weakest molecule gains 1.1 eV less than a lone one in r²SCAN+rVV10. Any one molecule's loss can relieve that, so a fast loss may only thin the layer."]}}, "notes_on_the_results": {"doubts": ["At 200 °C, with the inhibitor at 100 Pa and what it gives off at 0.1 Pa, this layer's free energy is up to 0.5 eV a cell above that of a layer of 4 molecules, by r²SCAN+rVV10 and a lone molecule's thermal terms. So it would fill only with more of the inhibitor, or less of that gas."]}}}, "precursor_on_a_full_layer": {"TiN(100)": {"cell": "1.78 nm², with 230 atoms in the slab and its layer, 2×2 k-points and a cutoff of 540 eV", "doubts": ["Some of these results are doubtful; see the notes after them."], "not_searched": ["The products of scission of its Mo–Cl bond didn't keep their bonds as DFT relaxed them."], "whole_molecule": {"held_by": "the charge that it has traded with the surface, with no bond or hydrogen bond, going by distances", "shortest_distances_Å": {"its Cl to an inhibitor's H": 2.75}, "height_of_its_Mo_above_the_undisturbed_layer's_highest_heavy_atom_Å": 2.1, "bader_charge_of_the_bound_molecule_e": -0.91, "binding_energy_eV": {"r²SCAN+rVV10": -2.25, "rev-vdW-DF2": -1.72, "optB88-vdW": -1.98, "spread": "0.53 eV (24%)"}, "vibrations": "estimated", "desorption": {"log10_prefactor_per_second_at_400_C": 16.6, "log10_rate_constant_per_second": {"r²SCAN+rVV10": [-3.7, 0.9, 3.7], "rev-vdW-DF2": [1.4, 4.8, 6.9], "optB88-vdW": [-1.1, 2.9, 5.3], "spread": [3.9, 3.2]}}}, "fastest_reaction_by_r²SCAN+rVV10_at_400_C": {"equation": "[C₂H₃O₂]* + MoOCl₄ → Cl* + [C₂H₃O₂]MoOCl₃*, where the inhibitor's group is in square brackets", "doubts": ["Some of these results are doubtful; see the notes after them."], "sort": "an attack at the O that anchors the inhibitor, with a ligand going to the face's Ti", "lengths_at_its_top_Å": {"Mo–Cl, parting": 2.46, "Mo–O, forming": 2.98, "Cl–Ti, forming": 2.5}, "barrier_eV": {"r²SCAN+rVV10": 2.2, "rev-vdW-DF2": 2.32, "optB88-vdW": 2.2, "spread": "0.12 eV (5%)"}, "top_eV": {"r²SCAN+rVV10": -0.05, "rev-vdW-DF2": 0.6, "optB88-vdW": 0.22, "spread": "0.65 eV"}, "reaction_energy_eV": {"r²SCAN+rVV10": -1.72, "rev-vdW-DF2": -1.16, "optB88-vdW": -1.44, "spread": "0.56 eV (33%)"}, "vibrations": "estimated", "log10_prefactor_per_second_at_400_C": 10.9, "notes_on_the_results": {"doubts": ["Its saddle wasn't followed down to the reactants and the products."]}}, "note_on_the_rates": "They take the molecule to wait as the bound ion, whose coverage isn't known. An empty site's rate, which is an upper limit, has a log10 of -2.7 at 400 °C in r²SCAN+rVV10.", "log10_rate_of_the_fastest_reaction_per_site_per_second": {"r²SCAN+rVV10": [-10.2, -6.0, -5.3], "rev-vdW-DF2": [-11.4, -7.3, -8.2], "optB88-vdW": [-10.2, -6.0, -6.5], "spread": [1.2, 1.3, 2.9]}, "notes_on_the_results": {"doubts": ["The bound precursor is partly or wholly an ion, with no bond to the face or the layer. Such ions repel, so this binding holds only for about one to a cell, and doesn't show that they would fill the sites. No hybrid checked that transfer of charge, which semilocal functionals tend to overstate."]}}, "Al₂O₃": {"note": "These take the layer as given, though r²SCAN+rVV10 doesn't show it to stay at 400 or 550 °C.", "cell": "1.11 nm², with 141 atoms in the slab and its layer, 1×1 k-points and a cutoff of 540 eV", "not_searched": ["The clean face's reaction MoOCl₄ → MoOCl₃* + Cl* wasn't searched here."], "whole_molecule": {"held_by": "bonding of its Mo to an inhibitor's O", "shortest_distances_Å": {"its Mo to an inhibitor's O": 2.22}, "height_of_its_Mo_above_the_undisturbed_layer's_highest_heavy_atom_Å": 0.8, "bader_charge_of_the_bound_molecule_e": -0.08, "binding_energy_eV": {"r²SCAN+rVV10": -1.02, "rev-vdW-DF2": -0.7, "optB88-vdW": -0.99, "HSE06-D3(BJ)": -1.0, "spread": "0.32 eV (31%)"}, "vibrations": "estimated", "desorption": {"log10_prefactor_per_second_at_400_C": 17.5, "log10_rate_constant_per_second": {"r²SCAN+rVV10": [8.2, 10.3, 11.6], "rev-vdW-DF2": [11.3, 12.7, "at once"], "optB88-vdW": [8.4, 10.4, 11.7], "HSE06-D3(BJ)": [8.4, 10.4, 11.7], "spread": [3.1, 2.4, null]}}}, "fastest_reaction_by_r²SCAN+rVV10_at_400_C": {"equation": "O–H* + MoOCl₄ → O–MoOCl₃* + HCl", "doubts": ["Some of these results are doubtful; see the notes after them."], "sort": "exchange of its Cl with the face's O–H", "lengths_at_its_top_Å": {"O–H, parting": 1.27, "H–Cl, forming": 1.54, "Mo–O, forming": 1.94}, "barrier_eV": {"rev-vdW-DF2": 2.89, "optB88-vdW": 2.88, "HSE06-D3(BJ)": 3.08}, "top_eV": {"r²SCAN+rVV10": 2.0, "rev-vdW-DF2": 2.19, "optB88-vdW": 1.88, "HSE06-D3(BJ)": 2.08, "spread": "0.31 eV (16%)"}, "reaction_energy_with_the_by_product_in_the_gas_eV": {"r²SCAN+rVV10": 0.97, "rev-vdW-DF2": 1.17, "optB88-vdW": 0.9, "HSE06-D3(BJ)": 0.93, "spread": "0.27 eV (28%)"}, "desorption_barrier_of_the_by_product_eV": {"r²SCAN+rVV10": 0.35, "rev-vdW-DF2": 0.32, "optB88-vdW": 0.38, "HSE06-D3(BJ)": 0.38, "spread": "0.06 eV (17%)"}, "vibrations": "from the clean face and estimated", "log10_prefactor_per_second_at_400_C": 13.2, "notes_on_the_results": {"doubts": ["The search met a form of the layer that lies 0.28 eV below the one that it was given, and its energies count from that.", "The search moved inhibitors by up to 2.5 Å across the face, and the energies include that. No barrier to those moves was calculated, so the layer may block more than this shows.", "Other bonds changed too, or an inhibitor was pushed up, and the energies include that."]}}, "log10_rate_of_the_fastest_reaction_per_site_per_second": {"rev-vdW-DF2": [-19.8, -17.0, -13.9], "optB88-vdW": [-17.1, -14.7, -12.1], "HSE06-D3(BJ)": [-18.3, -16.2, -13.3]}, "other_reactions": [{"equation": "[C₂H₃O₂]* + MoOCl₄ → Cl* + [C₂H₃O₂]MoOCl₃*, where the inhibitor's group is in square brackets", "doubts": ["Some of these results are doubtful; see the notes after them."], "r²SCAN+rVV10": {"top_eV": 1.08, "reaction_energy_eV": 0.36}, "notes_on_the_results": {"doubts": ["At 400 °C its product mostly falls back.", "Its saddle wasn't followed down to the reactants and the products.", "The search met a form of the layer that lies 0.28 eV below the one that it was given, and its energies count from that.", "Other bonds changed too, or an inhibitor was pushed up, and the energies include that."]}}], "notes_on_the_results": {"doubts": ["The search met a form of the layer that lies 0.28 eV below the one that it was given, and its energies count from that."]}}}, "precursor_on_a_layer_with_one_molecule_missing": {"TiN(100)": {"cell": "1.78 nm², with 223 atoms in the slab and its layer, 2×2 k-points and a cutoff of 540 eV", "whole_molecule": {"held_by": "bonding of its O to the face's Ti and bonding of its Cl to the face's Ti", "shortest_distances_Å": {"its Cl to the face's Ti": 2.47, "its O to the face's Ti": 1.86}, "height_of_its_Mo_above_the_undisturbed_layer's_highest_heavy_atom_Å": -0.4, "bader_charge_of_the_bound_molecule_e": -1.31, "binding_energy_eV": {"r²SCAN+rVV10": -4.09, "rev-vdW-DF2": -3.1, "optB88-vdW": -3.54, "spread": "0.99 eV (24%)"}, "vibrations": "estimated", "desorption": {"log10_prefactor_per_second_at_400_C": 18.9, "log10_rate_constant_per_second": {"r²SCAN+rVV10": [-19.8, -11.1, -5.7], "rev-vdW-DF2": [-10.2, -3.7, 0.4], "optB88-vdW": [-14.5, -7.0, -2.3], "spread": [9.6, 7.4, 6.1]}}}, "reactions": "The products of scission of its Mo–Cl bond didn't keep their bonds as DFT relaxed them. The products of an attack at the O that anchors the inhibitor, with a ligand going to the face's Ti didn't keep their bonds as DFT relaxed them."}}, "comparison": {"about": "These are calculated steps on ideal slabs, and no forecast of whether or where a film grows, even where the methods agree. A rule that we built on such steps called 22 of 50 published cases of selective deposition rightly (44%), where always saying “no selectivity” gets 25. What follows comes from the same states as the rates above. The precursor's uptake is how often an empty site gains it for at least a second. Where the bound molecule stays that long, every collision is assumed to count, less any that a calculated saddle before that state turns back. Otherwise it's the collisions times the chance of its likeliest reaction that leaves its central atom there. It has a range where a product can fall back or carry that atom off, or where the whole molecule, if it ignored its neighbours, would fill most sites but leaves within a second, as the further step that uses that state up takes a second or no time. Where r²SCAN+rVV10 has a by-product leave within that second, its calculated exit is the further step, and gives no range. By our own criterion the inhibitor stays where a lone molecule takes the layer's form within 100 s at 100 Pa, and then can't return to the gas within a second. A form that loses an H to a metal, or an acidic one to a bare metallic nitride's N or a metal's adsorbed O (whose hop to the metal is assumed), stays instead unless it's over 0.2 eV uphill in free energy, with that H adsorbed or gone as H₂ at 0.1 Pa, and always where we lack the H's energy. The layer is then taken to be complete, unless heat removes one of its molecules, or takes one over the top of a scission on a metal (other than a β hydrogen's), within a second, which may only thin it, and the precursor then has no rate. Nor has it where a form that wouldn't last crosses such a top, or loses one of two fragments other than H, sooner than it returns to the gas. Otherwise, where no form stays the surface is taken to be clean, though a few molecules may still break there, and where only another form does, whose layer wasn't calculated, the precursor has no rate. A layer is full by our own cut-off on what a further molecule gains, and a missing molecule's site is as it was before the inhibitor came. Further bonds, cross-links and reactions of a molecule's leftover ligands are left out, and only a few sorts of loss were searched. A form that has given off a by-product is assumed not to return, though on a hydroxylated oxide it might, by taking a neighbouring OH's proton.", "the_inhibitor's_fate": {"TiN(100)": {"note": "These leave out a possible way of decomposing, which wasn't searched.", "r²SCAN+rVV10": ["stays", "stays", "stays"], "rev-vdW-DF2": ["stays", "stays", "stays"], "optB88-vdW": ["stays", "stays", "may decompose"]}, "Al₂O₃": {"rev-vdW-DF2": ["stays but may not fill its layer", "is thinned by heat", "is thinned by heat"], "optB88-vdW": ["stays but may not fill its layer", "is thinned by heat", "is thinned by heat"], "ωB97M-V": ["stays but may not fill its layer", "stays", "is thinned by heat"]}}, "log10_of_the_precursor's_uptake_on_TiN(100)_over_that_on_Al₂O₃": {"without the inhibitor": {"r²SCAN+rVV10": [0.0, 0.0, 0.0], "rev-vdW-DF2": [0.0, 0.0, 0.0], "optB88-vdW": [0.0, 0.0, 0.0], "spread": [0.0, 0.0, 0.0]}}, "at_400_C": {"the inhibitor": "By r²SCAN+rVV10, on TiN(100) the inhibitor stays, and on Al₂O₃ it is thinned by heat. On TiN(100) the layer's form lasts only if the H that it loses is carried off. On TiN(100) the layer may decompose far sooner than calculated, by a scission that wasn't searched. On Al₂O₃ heat removes a better-held molecule of the layer in very roughly 10^0 s (C₂H₃O₂* + H* → AcOH, +1.8 eV), but that uses up the acidic H, and so only thins it. What that leaves can differ from the calculated gap. By HSE06-D3(BJ), on Al₂O₃ it stays but may not fill its layer. By ωB97M-V, on Al₂O₃ it stays.", "without the inhibitor": "By r²SCAN+rVV10, on TiN(100) the precursor binds by 6.1 eV and stays, and is assumed to be taken up at every collision, which is an upper limit, as any barrier on its way in is left out. On TiN(100) its bound state already has a bond far longer than in the gas, and so is partly reacted. On Al₂O₃ the precursor is taken up by reacting (O–H* + MoOCl₄ → O–MoOCl₃* + HCl), at about 10^4 s⁻¹. Its calculated uptake is within tenfold on the two by all 3 methods. It's over 1 s⁻¹ on both by all 3 methods."}}, "run_times": {"about": "Measured hours of all the calculations that this pair draws on, most of which other records share. A card is a GPU.", "programs": ["dft", "dft", "PET-MAD-S 1.6.0", "dft-python", "simple-dftd3 1.7"], "r²SCAN+rVV10": {"core_hours": 1452.19}, "rev-vdW-DF2": {"core_hours": 104.62}, "optB88-vdW": {"core_hours": 171.18}, "HSE06-D3(BJ)": {"core_hours": 14.12, "card_hours": 0.18}, "ωB97M-V": {"core_hours": 5.51, "card_hours": 0.22}, "searches, and other runs": {"core_hours": 1009.81, "card_hours": 0.33}}}